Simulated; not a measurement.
{"formula": "LaMg5Ir2", "space_group": "Immm", "property": "Mössbauer parameters", "of": {"nucleus": "193Ir"}, "method": {"name": "r²SCAN", "program": "dft", "known_error": "These runs use's own PAW data, which differ from the ground state's."}, "notes": ["Spin–orbit coupling is left out, which can move the gradients at and beside Ir. In our tests it moved some heavy elements' by next to nothing, and Bi's in Bi₂Se₃ by over half."], "values": {"sites": {"Ir": {"isomer_shift_mm_per_s": 1.69, "quadrupole_splitting_mm_per_s": -1.7, "Vzz_1e21_V_per_m2": -11.0, "asymmetry": 0.03, "Vzz_axis": "along b"}}}, "structure": {"cell": {"a": 4.213, "b": 8.243, "c": 9.772}, "sites": [["La", "2a", 0, 0, 0], ["Mg", "2d", 0.5, 0, 0.5], ["Mg", "8l", 0, 0.1804, 0.3296], ["Ir", "4j", 0.5, 0, 0.2313]], "relaxed_in": "r²SCAN", "starting_structure": "a calculated one from the Alexandria database"}, "ground_state": {"method": "r²SCAN", "program": "dft", "energy_above_hull_meV_per_atom": 13, "magnetic_order": "none"}, "notes_on_the_results": {"notes": ["The parameters are for atoms at rest. Velocities are for the γ ray of 73 keV. The splitting has the sign of eQVzz, for the ground level's tabulated quadrupole moment Q of +751 mb (Stone, IAEA, INDC(NDS)-0833, 2021).", "By Löwdin's projections in the DFT code, Ir's d orbitals hold 8.68 electrons, and dxy + dx²−y² − (dxz + dyz)/2 − dz² is −0.04, with z along the axis of Vzz. These counts move charge from anions to cations, so they compare only between sites with like neighbours, and to about 0.03 electron. A positive imbalance makes Vzz more positive, but uneven p orbitals, which aren't counted, often outweigh it.", "The isomer shift is against Ir metal, from the density at the nucleus by a straight line that is fitted to the measured shifts of 7 sites. So few sites make the known error itself unsure, and five of them are complex ions, which we calculated in salts of our own choice."]}, "run_times": {"this_property": ["r²SCAN single point with electric field gradients (8 atoms, 2,400 k-points): 2.9 min on 4 vCPUs (Intel Xeon).", "r²SCAN single point with electric field gradients on a coarser k-mesh as a check (8 atoms, 1,152 k-points): 47 s on 4 vCPUs (Intel Xeon).", "r²SCAN single point (8 atoms, 576 k-points): 24 s on 4 vCPUs (AMD EPYC).", "Together these used 16 vCPU-minutes."]}}